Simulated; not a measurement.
{"material": "amorphous Zr₇₀Si₁₆Ta₁₄", "family": "amorphous metals", "design": {"base": "Zr", "second": "Si", "second_percent": 16, "third": "Ta", "third_percent": 14, "fourth": null, "fourth_percent": 0}, "nominal_atomic_percent": {"Si": 16.0, "Ta": 14.0, "Zr": 70.0}, "method": "The learned potential PET-MAD-S 1.6 cooled 6 melts of about 100 atoms (starting temperature 2600 to 3000 K) at 28 to 33 K/ps, with its pressure corrected to DFT's, to 45% of their starting temperature, and then to 300 K in a few ps. r²SCAN then relaxed each glass's atoms and volume at 0 K. So fast a quench leaves more disorder than a real glass has, and the composition may really crystallise or unmix. VASP then calculated the cells in r²SCAN at one k-point, without spin. A cell counts as relaxed if no force is over 0.15 eV/Å. For the moduli, our DFT code relaxed the atoms of each cell further, to a tolerance of 0.01 eV/Å, in r²SCAN at one k-point, at VASP's volume and with spin treated as in VASP. In the cells that gave moduli, atoms moved by up to 1.15 Å, so some of the moduli are of a slightly different structure from the other values'. Our DFT code then relaxed the atoms again under each of six strains, at ±1%. A cell gives no moduli if an atom then moves by over 0.15 Å. The cells that stay elastic may be stiffer than the others. A standard error from two or three cells can be far too small. One k-point is coarse for a metal, so a finer mesh could move the moduli either way. The moduli are Voigt's averages, an upper bound. Neighbours are counted within the mean of their solid-angle shells, and their means are over the atoms. The mean bond length averages each kind of bond's median. The formation energy is from the elements' crystals and molecules, whose runs had their own cutoff and k-meshes, with no correction.", "check_against_measurements": {"summary": "Against measurements on amorphous metals, this method's mean error, and its root-mean-square error in a change, were: density 3% high and 9% (31 cases); Young's modulus 9% low and 17% (58 cases, and 2 with no value). Over amorphous materials of all sorts, they were 1% high and 2% for 50 bond lengths, and 1% high and 13% for 53 coordination numbers. No formation energy or thermal conductivity was compared. Magnetisations were compared almost only for alloys rich in Fe, Co and Ni. The spins start parallel, so a dilute alloy can keep a moment here and really be no ferromagnet, as Co₄₅Y₅₅ did, with 0.12 T. Moduli for which DFT relaxed the atoms under strain, as here, weren't compared with measurements. In those that were, a learned potential proposed how the atoms shift, which relaxes them less fully, and so gives stiffer values. So this record's method is probably further below measured moduli, on average, than that comparison shows.", "properties": {"density": {"bar": "missed, with an error in a change of 9%, against a bar of 5.5% and 80% for predicting no change", "least_change_taken_as_resolved": "10%"}, "Young's modulus": {"bar": "unchecked", "least_change_taken_as_resolved": "22%"}}}, "caution": "Some of these results are doubtful; see the notes after them.", "density_g_per_cm3": {"mean": 7.409, "standard_error": 0.004, "cells": 6}, "youngs_modulus_gpa": {"mean": 89.237, "standard_error": 2.387, "cells": 3}, "mean_coordination": {"mean": 12.177, "standard_error": 0.051, "cells": 6}, "mean_bond_length_angstrom": {"mean": 3.112, "standard_error": 0.003, "cells": 6}, "formation_energy_ev_per_atom": {"mean": -0.182, "standard_error": 0.004, "cells": 6}, "reuss_lower_bound_on_youngs_modulus_gpa": 85.632, "neighbours": {"Si": {"Si": {"number": 0.333, "median_distance_angstrom": 3.316}, "Ta": {"number": 1.104, "median_distance_angstrom": 2.687}, "Zr": {"number": 8.188, "median_distance_angstrom": 2.832}}, "Ta": {"Si": {"number": 1.262, "median_distance_angstrom": 2.687}, "Ta": {"number": 1.69, "median_distance_angstrom": 2.857}, "Zr": {"number": 8.929, "median_distance_angstrom": 3.113}}, "Zr": {"Si": {"number": 1.871, "median_distance_angstrom": 2.832}, "Ta": {"number": 1.786, "median_distance_angstrom": 3.113}, "Zr": {"number": 9.162, "median_distance_angstrom": 3.257}}}, "notes_on_the_results": {"remarks": ["Cell 2 gave no elastic constants. An atom moved by over 0.15 Å under a strain of 1%, which doesn't count as elastic.", "Cell 4 gave no elastic constants. An atom moved by over 0.15 Å under a strain of 1%, which doesn't count as elastic.", "Cell 5 gave no elastic constants. An atom moved by over 0.15 Å under a strain of 1%, which doesn't count as elastic.", "For Si–Si, over half of the pairs counted lie more than 0.4 Å beyond the sum of their covalent radii, so the figures may take in near contacts as well as bonds."]}, "run_times": ["tight r²SCAN relaxation in our DFT code, 6 runs (100 atoms): 33 to 121 s each on 16 vCPUs (AMD EPYC).", "r²SCAN relaxations in our DFT code at a strain of each sign, 21 runs (100 atoms): 56 to 100 s each on 16 vCPUs (AMD EPYC, Intel Xeon)."]}